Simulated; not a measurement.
{"formula": "ZnGaON", "space_group": "Pca2_1", "property": "point defect", "of": {"defect": "Ni on Zn's site"}, "method": {"name": "r²SCAN supercell at one k-point, searched from several starting structures in PBEsol, relaxed in VASP, given its energies by single points in our DFT code, corrected for its size, and set against HSE06's band edges", "program": "VASP 6.6.1 for the supercells' structures, with our DFT code for their energies, our DFT code for the band edges and the permittivity, and pydefect 0.10.1 for the correction", "known_error": "Twenty-nine levels of Ti to Cu, nearly all in tetrahedral semiconductors, were 0.2 eV from measured ones on average, but both in gaps of over 3.5 eV were 0.8 too high; formation energies were 0.5 eV off for Schottky and Frenkel pairs, nearly all in halides, and a like calculation of neutral oxygen vacancies was 0.8 eV off. All those tests but the oxygen vacancies' had VASP's energies for the supercells, and not our DFT code's. The cells weren't relaxed again in our DFT code, which would usually change the energies only slightly. A capture's relaxation and emission peak are more sensitive to that."}, "notes": ["Charges from +4 to −2 were calculated, in a supercell of 64 atoms whose images lie 10.0 Å apart. There, at one mean-value k-point, away from Γ, VASP relaxed 34 defect structures with PBEsol, and then, with r²SCAN, the best at each charge that the defect held. A relaxation stops, often at its first step in the second functional, once it is predicted to gain under 4 meV more in the first or 8 meV in the second, and that gain is counted. One that runs out of steps may have up to 50 meV left. The size correction (after Kumagai and Oba) uses a static permittivity of 9.0 to 10.6 by axis.", "An electron that might trap itself beside it wasn't sought. Only the nearest neighbours are listed, so longer bonds may be left out. HSE06 often makes so wide a gap too narrow, by a few tenths of an eV or, in the widest, by over 2 eV, so levels may lie further from one edge or both than is given, and one just inside the true gap may be missed. The edges' error also passes into the formation energies of charged states, and of those with a shallow or localised carrier.", "The remaining notes are on the crystal's structure and ground state.", "The gap of an oxide of Zn, Cd, In or tetravalent Sn in r²SCAN is often half the real one."], "caution": "Some of these results are doubtful; see the notes after them.", "values": {"host_band_gap_eV": 2.68, "stable_charges": [1, 0], "further_charges_may_be_stable": true, "transition_levels": [{"charges": "+1/0", "above_valence_band_eV": 1.03, "below_conduction_band_eV": 1.64}], "formation_energy_with_fermi_level_at_valence_band_top_eV": {"+1": 1.8, "0": 2.84, "-1": 6.04}, "formation_energy_with_fermi_level_in_mid_gap_eV": 2.84, "growth_for_these_energies": {"chemical_potentials_from_elements_at_0_K_eV": {"Ni": -1.1, "Zn": 0.0}, "in_equilibrium_with": ["elemental Zn", "solid GaN from the Materials Project", "solid ZnO from the Materials Project", "solid Ni₃Zn₂₂ from the Materials Project", "solid ZnGa₂O₄ from the Materials Project"]}, "unpaired_electrons": {"+1": 3, "0": 2}, "capture_of_a_carrier": {"charge_before": 1, "captures": "electron", "zero_phonon_line_eV": 1.64, "relaxation_energy_eV": null, "mean_phonon_energy_meV": null, "huang_rhys_factor": null, "classical_barrier_to_nonradiative_capture_eV": null, "emission_peak_if_radiative_eV": null, "emission_width_at_300_K_eV": null}}, "structure": {"cell": {"a": 5.561, "b": 6.41, "c": 5.206}, "sites": [["Zn", "4a", 0.0792, 0.1336, 0], ["Ga", "4a", 0.0876, 0.6168, 0.0008], ["O", "4a", 0.0735, 0.1325, 0.3904], ["N", "4a", 0.0905, 0.6184, 0.3694]], "relaxed_in": "r²SCAN", "starting_structure": "a calculated one from the Open Quantum Materials Database"}, "ground_state": {"method": "r²SCAN", "program": "our DFT code", "energy_above_hull_meV_per_atom": 10, "magnetic_order": "none"}, "notes_on_the_results": {"notes": ["Aligned by the mean electrostatic potential, HSE06's valence-band top lies 0.64 eV below r²SCAN's, and its conduction-band bottom 0.32 eV above r²SCAN's, whose gap is 1.72 eV with the supercell's settings. Unless it is said below, a deep level stays put while those edges move, so its depth changes by that edge's shift.", "The formation energies and levels are from single points in our DFT code with r²SCAN, at the same k-point, on the structures that VASP relaxed: the perfect cell's and the defect's at charges of +4, +2, +1, 0, −1 and −2. The elements' energies are our DFT code's too, as the chemical potentials are. The structures, the spins, the orbitals that decide which states count and the relaxation that follows a capture are VASP's. So are r²SCAN's own gap and band edges above.", "At a charge of 0, with two unpaired electrons and 86% of the atoms' spin on one Ni, it has 3 O at 1.98 to 2.02 Å and 1 N at 1.98 Å, where Zn had 1 N at 1.97 Å and 3 O at 1.99 to 2.03 Å. At a charge of +1, with three unpaired electrons and 67% of the atoms' spin on one Ni, it has 1 N at 1.90 Å and 3 O at 1.91 to 1.94 Å, where Zn had 1 N at 1.97 Å and 3 O at 1.99 to 2.03 Å.", "By these energies the crystal can't form from N₂ and O₂ at 1000 K and 1 bar (−1.03 eV for N and −1.10 eV for O), so the growth that needs the least of those gases is taken, whether or not it is the best.", "At a charge of +1 the defect can capture an electron from the conduction-band bottom, which frees 1.64 eV. The energy that the atoms then give to phonons is too sensitive to the small forces that were left on the initial structure, so it isn't given, and nor is what follows from it. Any error in HSE06's gap passes into these energies. Transitions within Ni's own d or f shells weren't calculated.", "Where Ni has a partly filled d or f shell, its levels are less sure, since r²SCAN misplaces such a shell. At a charge of +2 a state with two unpaired electrons lay lowest in PBEsol, but had some of its charge in a band. So the one that was kept, with no unpaired electrons, may be an excited state, and that charge more stable than it seems.", "These numbers aren't settled, and are only for information. With the Fermi level at the valence-band top, the formation energy came out at 5.18 eV at a charge of +4.", "With the Fermi level at the valence-band top, the formation energy is 3.03 eV at a charge of +2 and 10.04 eV at −2. By these runs those charges are never stable, and in a larger cell the defect may not keep them.", "The remaining notes are on the crystal's structure and ground state.", "The crystal lies 10 meV per atom above another structure of this formula, one from our own calculations in space group P3m1."]}, "run_times": {"this_property": ["Our DFT code, r²SCAN single point (16 atoms, 48 k-points): 11 s on 4 vCPUs (AMD EPYC).", "Our DFT code, HSE06 single point (16 atoms, 54 k-points): 50 s on 16 vCPUs (AMD EPYC).", "Our DFT code, r²SCAN single point with band energies (16 atoms, 108 k-points, bands at 4 k-points): 19 s on 4 vCPUs (AMD EPYC).", "Our DFT code, r²SCAN DFPT Γ-point phonons, permittivity and Born charges with their ground state (16 atoms, 96 k-points, further k-points of its own for the field's response): 70 s on 16 vCPUs (AMD EPYC).", "pydefect, finite-size charge corrections, 37 runs: 2 to 3 s each on 4 vCPUs (AMD EPYC), summing to 95 s.", "Our DFT code, r²SCAN single point, 7 runs (64 atoms, 1 k-point): from 22 s (charged cell) to 92 s (spin-polarised) on 4 vCPUs (Intel Xeon), summing to 4.9 min.", "Its runs, timed or not, include those on the perfect crystal, and any on an element, but not those behind its hull of competing phases."]}}